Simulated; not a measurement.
{"formula": "CuIn5Se4S4", "space_group": "P-42m", "property": "effective masses", "method": {"name": "r²SCAN+rVV10 without spin–orbit coupling or phonons, as the bare bands' conductivity masses, averaged over each edge's carriers at 300 K", "program": "The DFT code and BoltzTraP2 26.3.1"}, "notes": ["A carrier's mass is the harmonic mean over directions.", "The distance to the next band is the least at one k-point, among the states within 0.1 eV of the edge.", "The remaining notes are on the crystal's structure and ground state.", "r²SCAN+rVV10 puts Cu's and Ag's filled d levels too high, so such a compound's gap is typically 0.6 to 1.1 eV too narrow, and can close."], "caution": "Some of these results are doubtful; see the notes after them.", "structure": {"cell": {"a": 5.673, "c": 11.212}, "sites": [["Cu", "1a", 0, 0, 0], ["In", "1b", 0.5, 0.5, 0.5], ["In", "4m", 0, 0.5, 0.2256], ["Se", "4n", 0.2243, 0.2243, 0.3782], ["S", "4n", 0.2512, 0.2512, 0.8993]], "relaxed_in": "r²SCAN+rVV10", "starting_structure": "a calculated one, made by putting other elements into a structure from the Materials Project or the Crystallography Open Database and relaxing it with the learned potential PET-OMat"}, "values": {"electron_mass_mₑ": 0.16, "electron_masses_by_direction_mₑ": {"in the ab plane": 0.15, "along c": 0.16}, "electron_density_of_states_mass_mₑ": 0.15, "effective_density_of_conduction_states_at_300_K_per_cm3": 1.4e+18, "conduction_bottom_at": "Γ", "distance_to_the_next_conduction_band_eV": 1.19, "hole_mass_mₑ": 3.6, "hole_masses_by_direction_mₑ": {"in the ab plane": 3.2, "along c": 4.8}, "hole_density_of_states_mass_mₑ": 5.9, "effective_density_of_valence_states_at_300_K_per_cm3": 3.6e+20, "valence_top_at": "Γ", "distance_to_the_next_valence_band_eV": 0.0}, "ground_state": {"method": "r²SCAN+rVV10", "program": "dft", "energy_above_hull_meV_per_atom": 32, "magnetic_order": "none"}, "notes_on_the_results": {"notes": ["The gap of these bands, 0.60 eV, is well under HSE06's with spin–orbit coupling, 1.36, so a light band's mass is probably too light."], "on_the_method": {"known_error": "We have no test on bands as narrow as its holes', whose masses depend strongly on the functional, and whose real carriers often hop as small polarons."}}, "run_times": {"this_property": ["r²SCAN+rVV10 single point with band energies, 6 runs (14 atoms, 64 k-points): from 11 s (bands at 24 k-points) to 57 s (bands at 320 k-points) on 16 vCPUs (AMD EPYC), summing to 3.3 min.", "BoltzTraP2, band interpolation and Boltzmann transport (14 atoms, 4 bands, 437 irreducible k-points): 7 s on 4 vCPUs (Intel Xeon).", "Together these used 53 vCPU-minutes."]}}